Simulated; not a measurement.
{"formula": "Rb2Co[B6O7(OH)6]2·4H2O", "space_group": "P-1", "property": "a calculation that gave no result", "of": {"calculation": "Bader's analysis"}, "method": {"name": "Bader's analysis, for the crystal as relaxed in r²SCAN+U (U = 2.3 eV on Co)", "program": "dft"}, "notes": ["The remaining notes are on the crystal's structure and ground state.", "In our tests on oxides, the gap in r²SCAN with a U missed measured ones by 0.5 eV on average, and was about as often too wide as too narrow.", "r²SCAN+U can choose the wrong magnetic order, or give one to a crystal that really has none."], "caution": "The crystal's structure or ground state is in some doubt; see the notes after the results.", "structure": {"cell": {"a": 7.541, "b": 7.845, "c": 10.89, "alpha": 107.96, "beta": 94.9, "gamma": 90.6}, "sites": [["Rb", "2i", 0.2668, 0.6339, 0.6051], ["Co", "1a", 0, 0, 0], ["H", "2i", 0.0252, 0.3535, 0.0355], ["H", "2i", 0.1207, 0.0458, 0.6009], ["H", "2i", 0.1256, 0.3034, 0.2626], ["H", "2i", 0.1356, 0.9792, 0.7888], ["H", "2i", 0.1917, 0.2797, 0.7676], ["H", "2i", 0.2793, 0.1843, 0.1053], ["H", "2i", 0.2789, 0.4574, 0.8628], ["H", "2i", 0.3071, 0.9755, 0.8792], ["H", "2i", 0.3897, 0.4274, 0.0622], ["H", "2i", 0.3956, 0.2859, 0.6288], ["B", "2i", 0.1153, 0.5647, 0.29], ["B", "2i", 0.1279, 0.8911, 0.351], ["B", "2i", 0.1682, 0.6975, 0.1151], ["B", "2i", 0.3304, 0.0094, 0.2044], ["B", "2i", 0.3564, 0.1409, 0.4417], ["B", "2i", 0.4572, 0.7579, 0.0407], ["O", "2i", 0.0247, 0.7483, 0.037], ["O", "2i", 0.0548, 0.0606, 0.6771], ["O", "2i", 0.1034, 0.4152, 0.3296], ["O", "2i", 0.1171, 0.5501, 0.1611], ["O", "2i", 0.1271, 0.726, 0.3836], ["O", "2i", 0.1842, 0.9277, 0.8571], ["O", "2i", 0.2059, 0.1128, 0.1439], ["O", "2i", 0.2237, 0.0314, 0.4566], ["O", "2i", 0.222, 0.8617, 0.2279], ["O", "2i", 0.276, 0.3781, 0.7744], ["O", "2i", 0.3238, 0.6388, 0.041], ["O", "2i", 0.4087, 0.2988, 0.0391], ["O", "2i", 0.4171, 0.1235, 0.3243], ["O", "2i", 0.4374, 0.2755, 0.5449], ["O", "2i", 0.463, 0.9318, 0.1154]], "relaxed_in": "r²SCAN+U (U = 2.3 eV on Co)", "starting_structure": "a calculated one from the Alexandria database"}, "ground_state": {"method": "r²SCAN+U", "program": "dft", "energy_above_hull_meV_per_atom": 0, "magnetic_order": "ferromagnetic", "kind_of_order_is_decided_in_this_method": false}, "notes_on_the_results": {"notes": ["The DFT code has no result, since this run didn't finish.", "The remaining notes are on the crystal's structure and ground state.", "The magnetic order is undecided, since the lowest states are too close to rank with confidence. The spins lie 7.5 Å or more apart and hardly couple, so they would be paramagnetic at all but the lowest temperatures."]}, "run_times": {"this_calculation": ["r²SCAN+U single point with Bader charges, stopped by an error, 2 runs (65 atoms, 80 k-points, spin-polarised): 9.5 to 12 min each on 16 vCPUs (Intel Xeon).", "r²SCAN+U single point with Bader charges, stopped by an error (65 atoms, 80 k-points, spin-polarised): 6.2 min on 32 vCPUs (Intel Xeon).", "Together these used 9.1 vCPU-hours."]}}